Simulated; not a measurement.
{"formula": "Tl2Np3TeO12", "space_group": "P-1", "property": "Mössbauer parameters", "of": {"nucleus": "237Np"}, "method": {"name": "r²SCAN", "program": "dft", "known_error": "In our tests its isomer shifts missed 6 measured ones by 6 mm/s on average, of a range of 92."}, "notes": ["The parameters are for atoms at rest. They are calculated with harder PAW data than usual. Velocities are for the γ ray of 59.54 keV. They are calculated without the U, on the structure and in the magnetic order that r²SCAN+U gave. The coupling is eQVzz, for the ground level's tabulated quadrupole moment Q of +3886 mb (Stone, IAEA, INDC(NDS)-0833, 2021). A site's number counts its element's sites in the structure's order.", "The isomer shift is against NpAl₂, from the density at the nucleus by a straight line that is fitted to the measured shifts of 6 sites. So few sites, of which only one is in a metal, make the known error itself unsure. The one of Np(VI) was missed by 16 mm/s when it was left out of the fit. We haven't compared this nucleus's calculated couplings with measured ones.", "Spin–orbit coupling is left out, which can move the gradients at and beside Tl, Np and Te. In our tests it moved some heavy elements' by next to nothing, and Bi's in Bi₂Se₃ by over half.", "The gradients are those of the magnetic state, whose order, uneven filling of the orbitals or slight distortion can give a site a gradient or an asymmetry that the structure's symmetry forbids.", "The remaining notes are on the crystal's structure and ground state.", "The ground state's moments on neptunium are the spins alone, without the orbital moments that spin–orbit coupling brings. The real moments on neptunium, and their order, may be quite different, or they may vanish.", "With spin–orbit coupling a gap in r²SCAN+U is usually too narrow, so it needn't be nearer the real one than the gap without.", "r²SCAN+U can choose the wrong magnetic order, or give one to a crystal that really has none.", "With a U, an order of the f orbitals can distort a crystal far more than it really does."], "caution": "The crystal's structure or ground state is in some doubt; see the notes after the results.", "structure": {"cell": {"a": 7.725, "b": 7.733, "c": 7.855, "alpha": 61.58, "beta": 60.83, "gamma": 61.85}, "sites": [["Tl", "2i", 0.1889, 0.7201, 0.4553], ["Np", "1a", 0, 0, 0], ["Np", "1e", 0.5, 0.5, 0], ["Np", "1f", 0.5, 0, 0.5], ["Te", "1d", 0.5, 0, 0], ["O", "2i", 0.1685, 0.7078, 0.0685], ["O", "2i", 0.2062, 0.0567, 0.6562], ["O", "2i", 0.2089, 0.0523, 0.0727], ["O", "2i", 0.4381, 0.3466, 0.2829], ["O", "2i", 0.4495, 0.9346, 0.2852], ["O", "2i", 0.4531, 0.2909, 0.9409]], "relaxed_in": "r²SCAN+U (U = 1 eV on Np)", "starting_structure": "a calculated one from the Alexandria database"}, "values": {"sites": {"Np1": {"isomer_shift_mm_per_s": -33, "quadrupole_coupling_mm_per_s": null}, "Np2": {"isomer_shift_mm_per_s": -57, "quadrupole_coupling_mm_per_s": null}, "Np3": {"isomer_shift_mm_per_s": -31, "quadrupole_coupling_mm_per_s": null}}, "mean_isomer_shift_mm_per_s": -40}, "ground_state": {"method": "r²SCAN+U", "program": "dft", "energy_above_hull_meV_per_atom": 48, "magnetic_order": "ferrimagnetic"}, "notes_on_the_results": {"notes": ["At Np1 the calculation gives a quadrupole coupling eQVzz of −47.68 mm/s, from Vzz = −24.4 at 75° to its shortest bond (to O) and η = 0.67, with Vzz in 10²¹ V/m².", "At Np2 the calculation gives a quadrupole coupling eQVzz of −107.43 mm/s, from Vzz = −54.9 at 89° to its shortest bond (to O) and η = 0.90, with Vzz in 10²¹ V/m².", "At Np3 the calculation gives a quadrupole coupling eQVzz of −76.06 mm/s, from Vzz = −38.9 at 89° to its shortest bond (to O) and η = 0.32, with Vzz in 10²¹ V/m².", "No quadrupole coupling is given as a value, since the f shell may be partly filled, and this calculation can't be relied on for which of its orbitals are filled.", "No hyperfine field is given, since at Np it usually comes mostly from the 5f electrons' orbital moment, which needs spin–orbit coupling.", "The remaining notes are on the crystal's structure and ground state.", "The crystal's relaxation moved far from the starting structure.", "The crystal's relaxation began in space group R-3m with 18 atoms in the primitive cell, and didn't keep that symmetry.", "In rougher runs, whose k-points may differ, another magnetic order lies only 1.2 meV per Np below the one that is given, and has a gap in r²SCAN+U that is about 0.3 eV wider.", "The electrons with a U may settle in several states, and this is the lowest that a search found in this cell."]}, "run_times": {"this_property": ["r²SCAN single point, 2 runs (18 atoms, spin-polarised): 17 s (3×3×3 k-mesh) and 71 s (5×5×5 k-mesh) on 16 vCPUs.", "r²SCAN single point with electric field gradients (18 atoms, 5×5×5 k-mesh, spin-polarised, 800 eV cutoff): 3.9 min on 16 vCPUs (Intel Xeon).", "Together these used 86 vCPU-minutes."]}}